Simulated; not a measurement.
{"formula": "Tl2Cu2PuTe4", "space_group": "C2/m", "property": "altermagnetism and spin splitting", "method": {"name": "r²SCAN+rVV10", "program": "dft", "known_error": "Its classing of a given order agreed with a second analysis for all 137 antiferromagnets in our tests, so it is as sure as the calculated order and structure."}, "notes": ["These values belong to the calculated collinear order, which may well not be the real one, and another order would have others.", "The values leave out spin–orbit coupling.", "The remaining notes are on the crystal's structure and ground state.", "A partly filled 5f shell has several states in r²SCAN, and a calculation can end in one that is up to 0.1 eV per atom above the lowest, with another gap and another ranking of the magnetic orders. In our tests, r²SCAN's volumes for metals with moments on plutonium ran from 6% too small to 10% too large.", "The moments on plutonium are the spins alone, without the orbital moment, which opposes the spin and is usually as large or larger. The real moments on plutonium, and their order, may be quite different, and in many such metals they vanish. With five 5f electrons plutonium's real moment is about 1 μB at most, and with six it is zero, so a larger spin here doesn't mean a larger real moment.", "DFT can miss strong correlation in the 5f bands of plutonium, so the real states at the Fermi level may be quite different.", "r²SCAN+rVV10 can give a metal moments that are too large, or that the real one lacks, and can choose the wrong order."], "caution": "The crystal's structure or ground state is in some doubt; see the notes after the results.", "structure": {"cell": {"a": 15.601, "b": 4.248, "c": 8.355, "beta": 109.61}, "sites": [["Tl", "4i", 0.1334, 0, 0.5566], ["Cu", "4i", 0.3128, 0, 0.0059], ["Pu", "2a", 0, 0, 0], ["Te", "4i", 0.2048, 0, 0.1907], ["Te", "4i", 0.4739, 0, 0.2432]], "relaxed_in": "r²SCAN+rVV10", "starting_structure": "a calculated one from the Alexandria database"}, "values": {"is_altermagnet": false, "largest_spin_moment_within_a_sphere_μB": 4.75}, "ground_state": {"method": "r²SCAN+rVV10", "program": "dft", "energy_above_hull_meV_per_atom": 13, "magnetic_order": "antiferromagnetic"}, "notes_on_the_results": {"notes": ["In the calculated order, spins are opposed in all of the Pu–Pu pairs at 4.25 Å. The real crystal's pattern can be another.", "It isn't an altermagnet, since a translation takes one spin's atoms to the other's, which makes the two spins' bands the same at every k-point. None of the orders that were searched is one.", "The remaining notes are on the crystal's structure and ground state.", "In its magnetic order, a distortion shifts atoms by up to 0.04 Å, which is averaged out in the structure that is given.", "Spin–orbit coupling takes the ground state's density of states at the Fermi level from 0.22 to 0.28 per eV per atom."]}}